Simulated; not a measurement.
{"material": "RuAl(110) on SrF₂(111) (fluorite structure)", "family": "metal films on oxides and halides", "design": {"metal": "RuAl(110)", "substrate": "SrF2(111)"}, "interface": "RuAl(110) on SrF₂(111) (fluorite structure)", "metal_structure": "caesium chloride", "model": "A clean film on a clean face, at 0 K. It is strained to a common cell with at least six of its atoms to a layer, and never to a smaller one or a multiple of that, even where the two lattices match, so it usually meets the face at many different sites. The work of adhesion is the work to part them, or twice the metal's surface energy if that is less. The contact angle follows from it by the Young–Dupré equation.", "method": "r²SCAN+rVV10 with PAW at 450 eV, in the DFT code. The learned potential PET-MAD searched for the face's reconstruction and the film's placing, and DFT relaxed the lowest that it found, with the ceramic's lower half held and the film's outer layers rigid. There is no dipole correction. Each material's crystal and surface energy, and an insulator's band edges, were calculated once beforehand, and aren't among this design's timed runs.", "check_against_measurements": {"summary": "The work of adhesion was compared with published wetting, mostly read at second hand (Harding 1970, Ogino 1973, Li 1992, Gladkikh 2015, and others). Nearly all is of liquid drops, whose works were divided by 0.78, the median ratio of the liquids' measured tensions to the calculated surface energies. On 46 pairs, changes were 0.73 J/m² off, against 0.84 for predicting none, but changes of substrate alone were no better than predicting none, and Fe, Co and Ni on silica came out about 1 J/m² too low. So the least change is supported only for a change of metal. A single contact angle, fitted to all pairs, does better, at 0.60. Pairs that reacted in the laboratory were left out, though some are allowed here, such as Ti on MgO. The angle was not scored, and the height and the barrier are unchecked. Three pairs that were found later, on Y₂O₃ and BaTiO₃, were missed by 0.4 to 0.6 J/m², and leave those figures nearly as they are. Only 16 of the listed crystals were compared, so the rest are unchecked, as are films of Sb, Bi and compounds.", "properties": {"work of adhesion": {"bar": "missed, with an error in a change of 0.73 J/m² where at most 0.45 was allowed, and 73% of signs right where 80% were needed", "least_change_taken_as_resolved": "0.8 J/m²"}}, "failed": {"a work of adhesion's change between two substrates": "an error in a change of 0.68 J/m², against a bar of 0.45 and 0.60 for predicting no change"}}, "warnings": ["The film is perfectly ordered, and none of its elements is let gather at a face. Its contact angle is only formal."], "work_of_adhesion_J_per_m2": 0.51, "work_to_part_J_per_m2": 0.51, "work_to_part_before_sides_relax_J_per_m2": 0.72, "work_to_part_by_PET_MAD_J_per_m2": 0.38, "given_back_as_sides_relax_J_per_m2": {"film": 0.11, "ceramic": 0.09}, "contact_angle_degrees": 144, "metal_surface_energy_J_per_m2": 2.7, "ceramic_surface_energy_mean_of_both_faces_J_per_m2": 0.53, "first_layer_above_highest_ceramic_atom_angstrom": 2.16, "first_layer_to_nearest_ceramic_atom": {"Al–F": {"least_angstrom": 1.93, "mean_angstrom": 2.87, "film_atoms": 8, "film_atoms_near_the_least": 2, "near_means_within_angstrom": 0.35}, "Al–Sr": {"least_angstrom": 3.45, "mean_angstrom": 3.6, "film_atoms": 8, "film_atoms_near_the_least": 8, "near_means_within_angstrom": 0.35}, "Ru–F": {"least_angstrom": 2.45, "mean_angstrom": 2.93, "film_atoms": 8, "film_atoms_near_the_least": 4, "near_means_within_angstrom": 0.35}, "Ru–Sr": {"least_angstrom": 3.39, "mean_angstrom": 3.63, "film_atoms": 8, "film_atoms_near_the_least": 6, "near_means_within_angstrom": 0.35}}, "in_the_top_angstrom_of_a_cell_of_the_bare_face": "1 F and 1 Sr", "area_angstrom2": 100.7, "film_principal_strains": [0.0586, -0.0515], "angle_as_laid_between_film_shortest_in_plane_bond_and_face_shortest_repeat_degrees": 4.7, "k_mesh": [4, 2, 1], "electron_barrier_with_HSE06_edges_eV": 3.26, "ceramic_HSE06_gap_on_its_mesh_eV": 9.11, "barrier_range_over_the_middle_atoms_eV": 0.27, "barrier_definition": "The bulk's HSE06 conduction edge, lined up on the electrostatic potential at the slab's middle atoms, less the slab's r²SCAN+rVV10 Fermi level. The range is the span of those atoms' line-ups. That span is between single sites of a thin, relaxed slab, and isn't the mean's error. In 173 test designs the innermost atoms alone moved the mean by at most about 0.25 eV.", "bulk_HSE06_and_r2SCAN_edges_seconds_on_16_CPUs": 8, "crystals": ["RuAl is indexed in Pm-3m, with a = 2.977 Å, as DFT relaxed it. It started from the Crystallography Open Database's entry 1527371, which PET-MAD relaxed first."], "structure_relaxed_by_PET_MAD": {"cell_angstrom": [[6.113, 3.529, 0.0], [-10.188, 10.588, 0.0], [0.0, 0.0, 28.066]], "elements": ["F", "F", "F", "F", "F", "F", "F", "Sr", "Sr", "Sr", "Sr", "Sr", "Sr", "Sr", "F", "F", "F", "F", "F", "F", "F", "F", "F", "F", "F", "F", "F", "F", "Sr", "Sr", "Sr", "Sr", "Sr", "Sr", "Sr", "F", "F", "F", "F", "F", "F", "F", "F", "F", "F", "F", "F", "F", "F", "Sr", "Sr", "Sr", "Sr", "Sr", "Sr", "Sr", "F", "F", "F", "F", "F", "F", "F", "Al", "Al", "Al", "Al", "Al", "Al", "Al", "Al", "Ru", "Ru", "Ru", "Ru", "Ru", "Ru", "Ru", "Ru", "Al", "Al", "Al", "Al", "Al", "Al", "Al", "Al", "Ru", "Ru", "Ru", "Ru", "Ru", "Ru", "Ru", "Ru", "Al", "Al", "Al", "Al", "Al", "Al", "Al", "Al", "Ru", "Ru", "Ru", "Ru", "Ru", "Ru", "Ru", "Ru", "Al", "Al", "Al", "Al", "Al", "Al", "Al", "Al", "Ru", "Ru", "Ru", "Ru", "Ru", "Ru", "Ru", "Ru"], "positions_angstrom": [[-8.144, 9.411, 5.5], [0.007, 9.411, 5.5], [-4.069, 9.411, 5.5], [2.044, 5.882, 5.5], [-2.031, 5.882, 5.5], [-6.106, 12.94, 5.5], [0.007, 2.352, 5.5], [-4.071, 11.764, 6.324], [-2.033, 8.235, 6.324], [-6.109, 8.235, 6.324], [0.004, 4.706, 6.324], [-4.071, 4.706, 6.324], [-8.146, 11.764, 6.324], [4.08, 4.706, 6.324], [-6.108, 10.589, 7.172], [-4.07, 7.059, 7.172], [-2.032, 10.589, 7.172], [-2.032, 3.53, 7.172], [0.005, 7.059, 7.172], [-10.183, 10.589, 7.172], [2.043, 3.53, 7.172], [-4.074, 11.764, 8.812], [-2.036, 8.234, 8.812], [-6.111, 8.234, 8.812], [0.002, 4.705, 8.812], [-4.074, 4.705, 8.812], [-8.149, 11.764, 8.812], [4.077, 4.705, 8.812], [-6.113, 10.588, 9.662], [-4.075, 7.059, 9.662], [-2.038, 10.588, 9.662], [-2.038, 3.529, 9.662], [-0.0, 7.059, 9.662], [0.0, 0.0, 9.662], [2.038, 3.529, 9.662], [-8.145, 9.406, 10.536], [0.028, 9.402, 10.55], [-4.091, 9.416, 10.529], [2.035, 5.907, 10.58], [-2.035, 5.892, 10.561], [-6.131, 12.937, 10.559], [0.003, 2.343, 10.524], [-6.134, 10.604, 12.204], [-4.016, 7.12, 12.221], [-2.038, 10.548, 12.165], [-1.983, 3.562, 12.217], [-0.045, 7.04, 12.297], [-4.111, 14.062, 12.184], [2.016, 3.555, 12.224], [-8.163, 9.386, 12.994], [0.038, 9.451, 13.002], [-4.125, 9.456, 12.98], [2.082, 5.908, 13.065], [-2.049, 5.89, 13.045], [-6.15, 12.928, 13.049], [-0.009, 2.279, 12.989], [-3.984, 11.728, 13.861], [-2.105, 8.481, 14.104], [-6.156, 8.212, 13.85], [0.056, 4.539, 14.106], [-4.061, 4.736, 13.721], [-8.235, 11.741, 13.828], [4.092, 4.726, 13.883], [-4.527, 13.852, 16.301], [-7.348, 14.262, 16.3], [-11.906, 23.888, 16.359], [-9.608, 19.119, 16.305], [-4.037, 18.138, 15.98], [-12.388, 19.578, 15.987], [-6.847, 18.614, 16.254], [-9.1, 23.523, 16.335], [-2.782, 15.758, 16.146], [-5.753, 16.243, 16.173], [-6.201, 11.838, 16.308], [-7.909, 21.065, 16.305], [-8.573, 16.68, 16.348], [-10.677, 21.508, 16.179], [-11.262, 17.084, 16.317], [-13.637, 21.984, 16.121], [-4.281, 15.989, 18.255], [-7.063, 16.427, 18.342], [-1.498, 15.566, 18.344], [-9.368, 21.312, 18.341], [-9.896, 16.903, 18.412], [-12.164, 21.753, 18.26], [-6.558, 20.848, 18.382], [-14.945, 22.17, 18.325], [-3.133, 13.571, 18.383], [-5.938, 14.007, 18.38], [-10.503, 23.729, 18.402], [-8.216, 18.871, 18.379], [-8.772, 14.445, 18.33], [-11.048, 19.353, 18.32], [-5.4, 18.396, 18.306], [-13.782, 19.771, 18.334], [-4.529, 13.796, 20.461], [-7.331, 14.237, 20.461], [-11.916, 23.943, 20.461], [-9.623, 19.09, 20.461], [-4.02, 18.208, 20.461], [-12.425, 19.531, 20.461], [-6.822, 18.649, 20.461], [-9.114, 23.502, 20.461], [-2.874, 15.781, 20.461], [-5.675, 16.223, 20.461], [-6.185, 11.811, 20.461], [-7.968, 21.075, 20.461], [-8.477, 16.664, 20.461], [-10.769, 21.516, 20.461], [-11.279, 17.105, 20.461], [-13.571, 21.958, 20.461], [-4.274, 16.002, 22.566], [-7.076, 16.443, 22.566], [-1.473, 15.561, 22.566], [-9.369, 21.296, 22.566], [-9.878, 16.884, 22.566], [-12.17, 21.737, 22.566], [-6.567, 20.855, 22.566], [-14.972, 22.178, 22.566], [-3.128, 13.576, 22.566], [-5.93, 14.017, 22.566], [-10.515, 23.722, 22.566], [-8.222, 18.87, 22.566], [-8.732, 14.458, 22.566], [-11.024, 19.311, 22.566], [-5.421, 18.428, 22.566], [-13.826, 19.752, 22.566]]}, "structure_relaxed_by_DFT": {"cell_angstrom": [[6.113, 3.529, 0.0], [-10.188, 10.588, 0.0], [0.0, 0.0, 28.066]], "elements": ["F", "F", "F", "F", "F", "F", "F", "Sr", "Sr", "Sr", "Sr", "Sr", "Sr", "Sr", "F", "F", "F", "F", "F", "F", "F", "F", "F", "F", "F", "F", "F", "F", "Sr", "Sr", "Sr", "Sr", "Sr", "Sr", "Sr", "F", "F", "F", "F", "F", "F", "F", "F", "F", "F", "F", "F", "F", "F", "Sr", "Sr", "Sr", "Sr", "Sr", "Sr", "Sr", "F", "F", "F", "F", "F", "F", "F", "Al", "Al", "Al", "Al", "Al", "Al", "Al", "Al", "Ru", "Ru", "Ru", "Ru", "Ru", "Ru", "Ru", "Ru", "Al", "Al", "Al", "Al", "Al", "Al", "Al", "Al", "Ru", "Ru", "Ru", "Ru", "Ru", "Ru", "Ru", "Ru", "Al", "Al", "Al", "Al", "Al", "Al", "Al", "Al", "Ru", "Ru", "Ru", "Ru", "Ru", "Ru", "Ru", "Ru", "Al", "Al", "Al", "Al", "Al", "Al", "Al", "Al", "Ru", "Ru", "Ru", "Ru", "Ru", "Ru", "Ru", "Ru"], "positions_angstrom": [[-8.144, 9.411, 5.5], [0.007, 9.411, 5.5], [-4.069, 9.411, 5.5], [2.044, 5.882, 5.5], [-2.031, 5.882, 5.5], [-6.106, 12.94, 5.5], [0.007, 2.352, 5.5], [-4.071, 11.764, 6.324], [-2.033, 8.235, 6.324], [-6.109, 8.235, 6.324], [0.004, 4.706, 6.324], [-4.071, 4.706, 6.324], [-8.146, 11.764, 6.324], [4.08, 4.706, 6.324], [-6.108, 10.589, 7.172], [-4.07, 7.059, 7.172], [-2.032, 10.589, 7.172], [-2.032, 3.53, 7.172], [0.005, 7.059, 7.172], [-10.183, 10.589, 7.172], [2.043, 3.53, 7.172], [-4.074, 11.764, 8.812], [-2.036, 8.234, 8.812], [-6.111, 8.234, 8.812], [0.002, 4.705, 8.812], [-4.074, 4.705, 8.812], [-8.149, 11.764, 8.812], [4.077, 4.705, 8.812], [-6.113, 10.588, 9.662], [-4.075, 7.059, 9.662], [-2.038, 10.588, 9.662], [-2.038, 3.529, 9.662], [0.0, 7.059, 9.662], [0.0, 0.0, 9.662], [2.038, 3.529, 9.662], [-8.144, 9.404, 10.499], [0.027, 9.408, 10.51], [-4.092, 9.416, 10.483], [2.035, 5.9, 10.544], [-2.039, 5.88, 10.518], [-6.131, 12.941, 10.52], [0.005, 2.334, 10.479], [-6.127, 10.607, 12.142], [-3.98, 7.139, 12.167], [-2.047, 10.54, 12.105], [-1.962, 3.551, 12.16], [-0.08, 7.025, 12.217], [-4.103, 14.04, 12.131], [2.007, 3.546, 12.166], [-8.154, 9.379, 12.966], [0.044, 9.454, 12.956], [-4.131, 9.457, 12.941], [2.07, 5.895, 13.042], [-2.046, 5.866, 13.028], [-6.144, 12.922, 13.025], [-0.0, 2.25, 12.935], [-4.001, 11.729, 13.788], [-2.09, 8.567, 14.103], [-6.142, 8.215, 13.703], [0.043, 4.48, 14.064], [-4.074, 4.719, 13.503], [-8.204, 11.732, 13.72], [4.09, 4.718, 13.746], [-4.531, 13.868, 16.323], [-7.37, 14.288, 16.319], [-11.895, 23.857, 16.381], [-9.589, 19.129, 16.315], [-4.049, 18.13, 15.944], [-12.369, 19.635, 15.965], [-6.846, 18.574, 16.277], [-9.083, 23.532, 16.353], [-2.77, 15.748, 16.207], [-5.743, 16.228, 16.207], [-6.219, 11.85, 16.38], [-7.856, 21.078, 16.354], [-8.598, 16.667, 16.393], [-10.645, 21.517, 16.224], [-11.284, 17.086, 16.369], [-13.641, 22.006, 16.157], [-4.283, 15.984, 18.315], [-7.058, 16.434, 18.396], [-1.504, 15.568, 18.417], [-9.36, 21.307, 18.399], [-9.89, 16.915, 18.469], [-12.157, 21.754, 18.307], [-6.553, 20.843, 18.457], [-14.935, 22.169, 18.384], [-3.132, 13.574, 18.405], [-5.949, 14.0, 18.399], [-10.488, 23.733, 18.421], [-8.208, 18.873, 18.399], [-8.778, 14.46, 18.356], [-11.041, 19.345, 18.341], [-5.388, 18.409, 18.332], [-13.771, 19.753, 18.357], [-4.524, 13.798, 20.484], [-7.326, 14.239, 20.484], [-11.911, 23.945, 20.484], [-9.618, 19.092, 20.484], [-4.015, 18.21, 20.484], [-12.42, 19.533, 20.484], [-6.817, 18.651, 20.484], [-9.109, 23.504, 20.484], [-2.869, 15.783, 20.484], [-5.67, 16.225, 20.484], [-6.18, 11.813, 20.484], [-7.963, 21.077, 20.484], [-8.472, 16.666, 20.484], [-10.764, 21.518, 20.484], [-11.274, 17.107, 20.484], [-13.566, 21.96, 20.484], [-4.27, 16.004, 22.589], [-7.071, 16.445, 22.589], [-1.468, 15.563, 22.589], [-9.364, 21.298, 22.589], [-9.873, 16.886, 22.589], [-12.165, 21.739, 22.589], [-6.562, 20.857, 22.589], [-14.967, 22.18, 22.589], [-3.123, 13.578, 22.589], [-5.925, 14.019, 22.589], [-10.51, 23.724, 22.589], [-8.217, 18.872, 22.589], [-8.727, 14.46, 22.589], [-11.019, 19.313, 22.589], [-5.416, 18.43, 22.589], [-13.821, 19.754, 22.589]]}, "notes_on_the_results": {"warnings": ["The ceramic's top, from which the height is taken, is at its highest F, and 0.31 Å above the bare face's. Of the atoms in its outer 1 Å, 2 of 7 F have risen by 0.27 to 0.32 Å and 1 of 7 F has sunk by 0.29 Å. The rest have kept their heights within 0.1 Å."]}, "run_times": ["search of a film's placings with PET-MAD (127 atoms): 90 s on 16 vCPUs (AMD EPYC).", "r²SCAN+rVV10 relaxation of a slab, 5 runs (63 to 127 atoms): 56 to 625 s each on 16 vCPUs (AMD EPYC, Intel Xeon).", "r²SCAN+rVV10 levels of a slab (127 atoms): 189 s on 16 vCPUs (Intel Xeon)."]}